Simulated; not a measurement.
{"formula": "CaMn2Ga9", "space_group": "P6/mmm", "property": "electric field gradients and quadrupole couplings", "method": {"name": "r²SCAN", "program": "dft", "known_error": "In our tests on 74 crystals, none a known magnet or with a U, 83 quadrupole couplings lay typically 10% from the measured ones, but small ones can be far off, and in four salts with nearly degenerate d orbitals Fe's Mössbauer splittings were mostly 1.6 to 3 times too large."}, "notes": ["The gradients are for atoms at rest. Vzz is the tensor's principal value of largest size. A coupling is the size of eQVzz/h, for the isotope's tabulated quadrupole moment Q (Stone, IAEA, INDC(NDS)-0833, 2021). A site's number counts its element's sites in the structure's order.", "The gradients are those of the magnetic state, whose order, uneven filling of the orbitals or slight distortion can give a site a gradient or an asymmetry that the structure's symmetry forbids. Where it makes a site's atoms differ, the largest is given. An NQR line leaves out the hyperfine field of that order, which would split it.", "The remaining notes are on the crystal's structure and ground state.", "r²SCAN can give a metal moments that are too large, or that the real one lacks, and can choose the wrong order."], "caution": "Some of these results are doubtful; see the notes after them.", "structure": {"cell": {"a": 8.115, "c": 3.712}, "sites": [["Ca", "1a", 0, 0, 0], ["Mn", "2c", "1/3", "2/3", 0], ["Ga", "3f", 0.5, 0, 0], ["Ga", "6m", 0.2024, 0.4048, 0.5]], "relaxed_in": "r²SCAN", "starting_structure": "a calculated one from the Alexandria database"}, "values": {"sites": {"Ca": {"Vzz_1e21_V_per_m2": -0.8, "asymmetry": 0.0, "isotope": "43Ca", "quadrupole_coupling_size_MHz": 0.792, "highest_NQR_line_MHz": 0.17}, "Mn": {"Vzz_1e21_V_per_m2": 3.41, "asymmetry": 0.0, "isotope": "55Mn", "quadrupole_coupling_size_MHz": 27.2, "highest_NQR_line_MHz": 8.16}, "Ga1": {"Vzz_1e21_V_per_m2": -17.5, "asymmetry": 0.15, "Vzz_axis": "at right angles to c (towards a neighbouring Mn)", "isotope": "69Ga", "quadrupole_coupling_size_MHz": 72.2, "highest_NQR_line_MHz": 36.2}, "Ga2": {"Vzz_1e21_V_per_m2": 3.71, "asymmetry": 0.16, "Vzz_axis": "at right angles to c", "isotope": "69Ga", "quadrupole_coupling_size_MHz": 15.3, "highest_NQR_line_MHz": 7.69}}}, "ground_state": {"method": "r²SCAN", "program": "dft", "energy_above_hull_meV_per_atom": 109, "magnetic_order": "antiferromagnetic"}, "notes_on_the_results": {"notes": ["By Löwdin's projections, Ga1's p orbital along the axis of Vzz holds 0.89 electrons, and the two across it 0.61 each on average; Ga2's p orbital along the axis of Vzz holds 0.64 electrons, and the two across it 0.74 each on average. These counts move charge from anions to cations, so they compare only between sites with like neighbours, and to about 0.03 electron. In our tests such counts followed large changes of a gradient, but not always those of about 10%.", "At Ca and Mn, a coarser mesh of k-points may change the gradient by up to a quarter, or by 0.04 × 10²¹ V/m² where it is small."]}, "run_times": {"this_property": ["r²SCAN single point with electric field gradients, 2 runs (12 atoms, spin-polarised): 29 s (468 k-points) and 53 s (1,088 k-points) on 16 vCPUs (AMD EPYC).", "r²SCAN single point (12 atoms, 468 k-points, spin-polarised): 28 s on 16 vCPUs (AMD EPYC).", "Together these used 29 vCPU-minutes."]}}